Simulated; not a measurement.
{"material": "amorphous H₃₉Si₂₂N₂₁C₁₈ at 2.007 g/cm³", "nominal_atomic_percent": {"C": 18.0, "H": 39.0, "N": 21.0, "Si": 22.0}, "how_its_cells_were_made": "Learned potentials (NEPs) cooled 6 melts of about 138 atoms (starting temperature 3400 to 4000 K) at 7.4 to 35 K/ps, at the stated density. Of several coolings of each, the amorphous one of lowest energy was annealed by the learned potential PET-MAD. The amorphous ones were 5 from NEP89 and 1 from the NEP fitted to PBEsol. VASP, in r²SCAN+rVV10 without spin, then relaxed each glass's atoms at 0 K. Springs hindered gas molecules from forming while it was hot. The density is an input. So fast a quench leaves far more dangling bonds than a real film has, and the composition may really crystallise or unmix.", "remarks": ["Some of these results are doubtful; see the notes after them."], "cell": "Number 3 of 6. One cell's values scatter about the glass's.", "atoms_in_the_cell": {"C": 24, "H": 53, "N": 29, "Si": 30}, "structure": {"method": "A learned potential's quench, last relaxed in r²SCAN+rVV10 by our DFT code.", "cubic_cell_side_angstrom": 10.958, "positions_angstrom": {"C": [[10.71, 0.55, 0.01], [2.32, 4.5, 0.88], [6.77, 9.58, 7.93], [9.45, 10.87, 8.37], [9.63, 4.53, 3.93], [10.39, 6.28, 9.99], [5.14, 4.36, 10.07], [9.59, 10.55, 6.85], [8.89, 6.0, 1.15], [2.36, 9.55, 5.49], [2.5, 3.29, 5.24], [6.66, 4.03, 9.78], [5.59, 2.3, 3.12], [2.01, 1.95, 5.71], [3.2, 0.03, 0.94], [3.38, 6.84, 6.58], [2.59, 0.64, 2.15], [2.65, 9.89, 0.34], [8.34, 2.24, 1.81], [3.7, 9.67, 4.78], [9.59, 5.38, 5.21], [0.73, 1.64, 4.95], [8.99, 6.29, 10.6], [8.73, 0.63, 6.1]], "H": [[8.77, 1.57, 6.64], [10.91, 2.33, 5.25], [0.62, 0.01, 8.42], [10.79, 0.39, 1.09], [0.34, 0.64, 5.11], [9.84, 0.94, 8.46], [7.68, 0.34, 6.02], [9.05, 2.88, 1.29], [10.54, 8.85, 10.28], [8.82, 6.17, 5.06], [8.62, 2.21, 2.87], [4.42, 8.99, 5.24], [7.67, 10.94, 3.46], [9.84, 6.24, 1.65], [3.07, 3.75, 1.15], [4.54, 2.58, 3.04], [9.95, 3.51, 4.15], [2.2, 1.63, 1.87], [8.68, 4.95, 1.35], [3.59, 9.39, 3.72], [10.42, 10.88, 2.99], [5.25, 9.68, 1.87], [10.33, 4.91, 3.19], [4.81, 3.68, 10.85], [10.19, 1.49, 10.81], [10.63, 10.79, 6.6], [5.24, 2.42, 5.7], [7.55, 3.08, 5.26], [4.12, 10.68, 4.84], [9.09, 0.82, 5.09], [0.1, 7.01, 10.45], [0.58, 2.7, 8.03], [5.98, 2.91, 3.94], [8.44, 1.23, 1.41], [5.67, 1.25, 3.42], [8.64, 4.47, 3.48], [1.76, 0.06, 2.55], [1.47, 3.98, 0.42], [1.63, 10.27, 5.07], [2.53, 3.36, 4.15], [8.65, 7.32, 10.45], [1.98, 4.98, 1.8], [1.78, 4.05, 5.56], [0.88, 1.77, 3.87], [10.87, 5.3, 10.06], [2.78, 1.19, 5.49], [6.38, 4.24, 1.55], [2.0, 8.53, 5.37], [3.32, 0.83, 2.95], [0.77, 0.64, 10.58], [3.48, 3.54, 5.63], [6.66, 9.99, 6.92], [9.92, 3.19, 6.63]], "N": [[10.14, 10.13, 3.61], [1.49, 0.23, 7.96], [2.49, 7.36, 0.12], [8.17, 8.78, 2.11], [6.74, 6.7, 3.33], [1.42, 6.03, 4.42], [4.96, 4.55, 7.2], [4.79, 5.73, 10.62], [9.0, 7.69, 7.45], [4.53, 5.73, 4.58], [2.7, 5.46, 8.97], [4.93, 0.13, 9.67], [6.53, 7.73, 0.6], [5.85, 10.29, 1.32], [2.12, 8.5, 8.48], [6.78, 6.73, 8.96], [1.21, 8.33, 2.66], [4.65, 8.37, 9.55], [5.85, 1.89, 0.25], [10.69, 8.09, 5.24], [6.44, 7.01, 6.27], [3.22, 2.47, 8.37], [8.94, 5.09, 8.08], [7.41, 3.62, 6.12], [8.12, 8.74, 4.92], [5.81, 2.01, 8.06], [0.55, 6.37, 7.23], [4.02, 10.57, 7.51], [8.11, 10.06, 10.52]], "Si": [[7.26, 7.76, 7.73], [0.26, 8.85, 3.85], [9.4, 8.79, 6.2], [7.79, 5.33, 9.39], [2.44, 9.88, 7.38], [7.59, 7.15, 1.84], [6.67, 2.2, 9.62], [2.17, 6.75, 7.85], [1.75, 1.91, 7.58], [2.91, 6.21, 5.03], [5.09, 9.74, 8.62], [7.67, 10.92, 9.04], [3.0, 8.62, 9.96], [0.21, 6.39, 5.5], [1.89, 8.49, 1.23], [5.07, 6.05, 3.0], [4.98, 0.45, 0.36], [6.54, 2.75, 1.59], [4.94, 6.03, 6.33], [5.68, 7.12, 10.2], [7.18, 9.34, 0.79], [3.05, 5.75, 10.67], [5.9, 3.16, 6.79], [4.37, 1.15, 8.35], [8.93, 4.29, 6.59], [7.13, 7.38, 4.81], [9.81, 10.13, 10.08], [10.06, 6.43, 8.15], [8.46, 9.7, 3.49], [3.91, 4.18, 8.56]]}}, "density": {"method": "It's an input.", "g_per_cm3": 2.01}, "pressure": {"method": "The static pressure at that density, in r²SCAN+rVV10 by our DFT code.", "known_error": "It was within 1.5 GPa of VASP's in 19 films. It depends on the quench, and isn't a prediction of a deposited film's stress.", "gpa": 1.1}, "thermal_conductivity": {"method": "Calculated by the harmonic theory of Allen and Feldman, in r²SCAN+rVV10 without spin, by our plane-wave PAW DFT code. That relaxed the cell's atoms again at its volume, to 0.003 eV/Å, and found its force constants by perturbation theory, at 500 eV and the k-point (¼, ¼, ¼). They were interpolated to 4×4×4 wavevectors, with the long-ranged forces of the Born charges. A mode's diffusivity sums its couplings to the others by the heat flux, and we gave that sum's delta function a Gaussian's standard deviation of 1.8 meV, which is four spacings of the lower half of the modes. The modes have Bose–Einstein statistics, and the structure is frozen at every temperature. Anharmonicity, the long free paths of sound waves, any electrons' heat and a film's interfaces are left out.", "known_error": "It failed its check, and can read far too low. For 17 films of silicon nitride, silicon and carbon at room temperature, it gave a median 0.7 of the measured value, and 0.4 to 1.0 for eight in ten. It told them apart no better than one constant does. Hydrogenated silicon came out at a third of the measured value, and a bulk diamond-like carbon at under a tenth. Three carbon films read 0.8 to 1.5 at room temperature, and 0.4 to 0.9 at 100 K.", "at_300_k_w_per_m_k": 0.692, "along_x_y_and_z_at_300_k_w_per_m_k": [0.673, 0.684, 0.719], "by_temperature_w_per_m_k": {"100 K": 0.319, "150 K": 0.46, "200 K": 0.562, "250 K": 0.636, "300 K": 0.692, "400 K": 0.768, "500 K": 0.814, "600 K": 0.844}}, "dielectric_response": {"method": "Perturbation theory in r²SCAN+rVV10 by our DFT code, on a shifted 2×2×2 mesh, with the ions' part from the harmonic modes at Γ. One soft mode can dominate that part in a cell.", "known_error": "These weren't checked against measurements, and defect levels in a quenched cell's gap can inflate them. In 16 cells the electronic constant was a median 7% above that of a method in VASP, and the static one 11%.", "electronic_dielectric_constant": 3.71, "static_dielectric_constant": 5.75, "mean_born_charges_e": {"C": -0.62, "H": -0.03, "N": -2.29, "Si": 2.77}}, "notes_on_the_results": {"remarks": ["The cells together hold free molecules, which a real film might lose: 4 CH4."]}, "run_times": ["r²SCAN+rVV10 relaxation, perturbation theory with a field and Allen–Feldman sums in our DFT code (136 atoms): 892 s on 16 vCPUs (AMD EPYC)."]}